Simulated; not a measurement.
{"formula": "Ca3Pt2Sb3", "space_group": "Cmcm", "property": "electric field gradients and quadrupole couplings", "method": {"name": "r²SCAN", "program": "dft", "known_error": "These runs use's own PAW data, which differ from the ground state's."}, "notes": ["The gradients are for atoms at rest. Vzz is the tensor's principal value of largest size. A coupling is the size of eQVzz/h, for the isotope's tabulated quadrupole moment Q (Stone, IAEA, INDC(NDS)-0833, 2021). A site's number counts its element's sites in the structure's order.", "Spin–orbit coupling is left out, which can move the gradients at and beside Pt and Sb. In our tests it moved some heavy elements' by next to nothing, and Bi's in Bi₂Se₃ by over half.", "We haven't compared a gradient at Pt with measurement, so the known error doesn't cover it."], "caution": "Some of these results are doubtful; see the notes after them.", "values": {"sites": {"Ca1": {"Vzz_1e21_V_per_m2": 1.16, "asymmetry": 0.03, "isotope": "43Ca", "quadrupole_coupling_size_MHz": 1.14, "highest_NQR_line_MHz": 0.245}, "Ca2": {"Vzz_1e21_V_per_m2": -1.21, "asymmetry": 0.3, "isotope": "43Ca", "quadrupole_coupling_size_MHz": 1.19, "highest_NQR_line_MHz": 0.253}, "Pt": {"Vzz_1e21_V_per_m2": 13.4, "asymmetry": 0.25, "Vzz_axis": "at 89° to its shortest bond (to Sb)"}, "Sb1": {"Vzz_1e21_V_per_m2": 13.2, "asymmetry": 0.88, "isotope": "121Sb", "quadrupole_coupling_size_MHz": 173, "highest_NQR_line_MHz": 46.7}, "Sb2": {"Vzz_1e21_V_per_m2": 25.7, "asymmetry": 0.18, "isotope": "121Sb", "quadrupole_coupling_size_MHz": 337, "highest_NQR_line_MHz": 101}}}, "structure": {"cell": {"a": 4.615, "b": 11.014, "c": 15.298}, "sites": [["Ca", "4c", 0, 0.1343, 0.25], ["Ca", "8f", 0, 0.4126, 0.1111], ["Pt", "8f", 0, 0.3035, 0.6027], ["Sb", "4c", 0, 0.8362, 0.25], ["Sb", "8f", 0, 0.1269, 0.0338]], "relaxed_in": "r²SCAN", "starting_structure": "a calculated one from the Alexandria database"}, "ground_state": {"method": "r²SCAN", "program": "dft", "energy_above_hull_meV_per_atom": 25, "magnetic_order": "none"}, "notes_on_the_results": {"notes": ["By Löwdin's projections in the DFT code, Pt's d orbitals hold 9.15 electrons, and dxy + dx²−y² − (dxz + dyz)/2 − dz² is −0.03, with z along the axis of Vzz. These counts move charge from anions to cations, so they compare only between sites with like neighbours, and to about 0.03 electron. A positive imbalance makes Vzz more positive, but uneven p orbitals, which aren't counted, often outweigh it.", "The gradient at Pt is what is left of large parts that cancel.", "At Ca1, Ca2, Sb1 and Sb2, a coarser mesh of k-points may change the gradient by up to a quarter, or by 0.04 × 10²¹ V/m² where it is small.", "Where the asymmetry is near 1, Vzz's sign and axis say little."]}, "run_times": {"this_property": ["r²SCAN single point with electric field gradients (16 atoms, 480 k-points): 4.1 min on 4 vCPUs (Intel Xeon).", "r²SCAN single point with electric field gradients on a coarser k-mesh as a check (16 atoms, 288 k-points): 2.5 min on 4 vCPUs (Intel Xeon).", "r²SCAN single point (16 atoms, 288 k-points): 28 s on 16 vCPUs (AMD EPYC).", "Together these used 34 vCPU-minutes."]}}